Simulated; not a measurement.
{"formula": "LaAuO2", "space_group": "P6_3/mmc", "property": "band gap", "method": {"name": "HSE06, without phonons or spin–orbit coupling, but for the values that name the coupling", "program": "dft", "known_error": "In our tests on 150 semiconductors to which it gave 1 to 4 eV, HSE06 missed the measured gap by 0.3 eV on average, and was up to about 1 eV too narrow in ionic ones."}, "notes": ["The change that spin–orbit coupling makes to the gap is from HSE06 made self-consistent with it.", "In our tests on 16 gaps under 4 eV, HSE06 with the coupling was 0.2 eV narrower than measured on average, and it can be 1 eV narrower in an ionic crystal."], "structure": {"cell": {"a": 3.882, "c": 11.889}, "sites": [["La", "2a", 0, 0, 0], ["Au", "2c", "1/3", "2/3", 0.25], ["O", "4f", "1/3", "2/3", 0.0817]], "relaxed_in": "r²SCAN", "starting_structure": "a calculated one from the Materials Project"}, "values": {"band_gap_eV": 3.74, "gap_type": "indirect", "valence_top_at": "Γ", "conduction_bottom_at": "M", "least_direct_gap_eV": 3.84, "least_direct_gap_at": "M", "band_gap_with_spin_orbit_eV": 3.46, "gap_type_with_spin_orbit": "indirect, but nearly direct", "least_direct_gap_with_spin_orbit_eV": 3.48}, "ground_state": {"method": "r²SCAN", "program": "dft", "energy_above_hull_meV_per_atom": 62, "band_gap_eV": 2.88, "band_gap_with_spin_orbit_eV": 2.6, "magnetic_order": "none"}, "run_times": {"this_property": ["HSE06 single point with band energies, 2 runs (8 atoms, bands at 1 k-point): 10 s (72 k-points) and 23 s (50 k-points) on 16 vCPUs.", "HSE06+SOC single point with band energies (8 atoms, 50 k-points, bands at 1 k-point): 55 s on 16 vCPUs (AMD EPYC).", "Together these used 23 vCPU-minutes."]}}